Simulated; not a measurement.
{"formula": "InSeS", "space_group": "P2_1/c", "property": "spin–orbit splittings at the band edges", "method": {"name": "r²SCAN with spin–orbit coupling", "program": "dft", "known_error": "In our tests on 11 semiconductors with no atom heavier than tellurium, r²SCAN's split-off energies were typically 5% under the measured ones (in Carrier and Wei, arXiv:cond-mat/0403409), while its gaps are usually too narrow, and its spin splittings have had only one test against measurement (Sakano et al., arXiv:1205.3005)."}, "notes": ["The bands, and so the gap, were made self-consistent with spin–orbit coupling, with no atom moved.", "The crystal has an inversion, which with time reversal keeps every level twofold, so no band's spins are split.", "Coordinates of k are in the reciprocal axes of the conventional cell.", "The remaining notes are on the crystal's structure and ground state.", "The gap in r²SCAN+rVV10 is typically 20 to 30% too narrow, by our tests."], "values": {"r²SCAN_gap_without_the_coupling_eV": 1.63, "r²SCAN_gap_with_the_coupling_eV": 1.6, "valence_top_at": "zone-boundary point k = (0.5, 0, 0)", "conduction_bottom_at": "near k = (0.19, 0, −0.05)", "valence_spin_splitting_meV": 0, "valence_spin_splitting_coefficient_α_eV_Å": 0, "conduction_spin_splitting_meV": 0, "conduction_spin_splitting_coefficient_α_eV_Å": 0}, "structure": {"cell": {"a": 5.402, "b": 8.576, "c": 6.69, "beta": 91.77}, "sites": [["In", "4e", 0.0271, 0.0781, 0.2452], ["Se", "4e", 0.3508, 0.5966, 0.5383], ["S", "4e", 0.1678, 0.1604, 0.5877]], "relaxed_in": "r²SCAN+rVV10", "starting_structure": "a calculated one from the Alexandria database"}, "ground_state": {"method": "r²SCAN+rVV10", "program": "dft", "energy_above_hull_meV_per_atom": 94, "magnetic_order": "none"}, "notes_on_the_results": {"notes": ["Without the coupling, neither edge is a threefold level that lies clear of the other bands, so no split-off energy is given."]}, "run_times": {"this_property": ["r²SCAN single point, 2 runs (12 atoms): 12 s (36 k-points) and 23 s (120 k-points) on 4 vCPUs (AMD EPYC).", "r²SCAN single point with band energies (12 atoms, 36 k-points, bands at 100 k-points): 11 s on 16 vCPUs (AMD EPYC).", "r²SCAN single point with band energies, 2 runs (12 atoms, 36 k-points): 15 s (bands at 15 k-points) and 19 s (bands at 30 k-points) on 4 vCPUs (AMD EPYC).", "r²SCAN+SOC single point with band energies (12 atoms, 36 k-points, with a search for the band edges over many further k-points): 15 s on 16 vCPUs (AMD EPYC).", "Together these used 12 vCPU-minutes."]}}